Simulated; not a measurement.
{"formula": "NaFe3O5", "space_group": "Pnnm", "property": "orbital make-up of the electronic states", "method": {"name": "r²SCAN+U (U = 2.5 eV on Fe), with Löwdin's projections of the states", "program": "our DFT code", "known_error": "In our tests on eleven compounds of Cr to Ni, VASP's U, which acts on other orbitals than our DFT code's, gave the d states 1 to 9 points more of the valence edge, in one made the lowest empty state another band's, and moved the d states' centre up by up to 0.4 eV and the anion's p down by up to 0.6 in the five where those were compared, while another choice of orbitals often changes a share by 10 to 60% of itself."}, "notes": ["Our DFT code projects the states on free atoms' orbitals, made orthogonal by Löwdin's method, and our own script averages over energy, so counts and shares are approximate.", "A shell's centre is the mean energy of the middle 80% of its filled states, over all its element's atoms, and its marks are the means around their 10% and 90% points. Its count includes its share of the bonds, so a formally empty shell has one too.", "What a shell has below the lowest energy that is counted, as in the 2s bands of N, O and F, is left out, so its count can be short.", "Energies are from the valence-band top, and states are counted down to −12 eV. A shell may have gaps between its marks, so its centre is a mean and needn't be a level. Weight in a distant band can pull a mark far out, and the centre too.", "The U lowers the filled states of the shell that it acts on and raises the empty ones, so these figures depend on its size.", "The shares of the highest filled and the lowest empty state are means over any states that are degenerate with them. Those within 0.3 eV can differ, since a flatter band nearby can outweigh that state.", "The rest of the states lies in shells that aren't named, such as most elements' outer s, or in no orbital, as between the atoms. Most metals' empty p shells aren't projected on, so their neighbours' counts and shares take in part of that weight.", "The remaining notes are on the crystal's structure and ground state.", "In our tests on oxides, the gap in r²SCAN with a U missed measured ones by 0.5 eV on average, and was about as often too wide as too narrow.", "r²SCAN+U can choose the wrong magnetic order, or give one to a crystal that really has none."], "caution": "The crystal's structure or ground state is in some doubt; see the notes after the results.", "structure": {"cell": {"a": 10.299, "b": 12.552, "c": 3.015}, "sites": [["Na", "4g", 0.0205, 0.2381, 0], ["Fe", "2a", 0, 0, 0], ["Fe", "2d", 0, 0.5, 0.5], ["Fe", "4g", 0.2213, 0.6194, 0], ["Fe", "4g", 0.2612, 0.3628, 0], ["O", "4g", 0.1269, 0.4632, 0], ["O", "4g", 0.1641, 0.0797, 0], ["O", "4g", 0.2748, 0.7739, 0], ["O", "4g", 0.4118, 0.141, 0], ["O", "4g", 0.4328, 0.4029, 0]], "relaxed_in": "r²SCAN+U (U = 2.5 eV on Fe)", "starting_structure": "a calculated one from the Materials Project"}, "values": {"filled_shells": {"Fe 3d": {"electrons_per_atom": 5.7, "centre_eV": -6.22, "lower_mark_eV": -7.7, "upper_mark_eV": -2.4}, "O 2p": {"electrons_per_atom": 5.2, "centre_eV": -3.46, "lower_mark_eV": -6.5, "upper_mark_eV": -1.3}}, "shares_within_0.3_eV_of_the_valence_band_top_percent": {"O 2p": 78, "Fe 3d": 21, "the rest": 2}, "shares_within_0.3_eV_of_the_conduction_band_bottom_percent": {"Fe 3d": 88, "O 2p": 8, "the rest": 4}, "shares_of_the_highest_filled_state_percent": {"O 2p": 81, "Fe 3d": 17, "the rest": 1}, "shares_of_the_lowest_empty_state_percent": {"Fe 3d": 90, "O 2p": 6, "the rest": 4}}, "ground_state": {"method": "r²SCAN+U", "program": "our DFT code", "energy_above_hull_meV_per_atom": 17, "magnetic_order": "antiferromagnetic"}, "notes_on_the_results": {"notes": ["The remaining notes are on the crystal's structure and ground state.", "The crystal's relaxation moved far from the starting structure."]}, "run_times": {"this_property": ["Our DFT code, r²SCAN+U single point with density of states (36 atoms, 72 k-points, 540-point k-mesh for the density of states, spin-polarised): 14 min on 16 vCPUs (AMD EPYC)."]}}